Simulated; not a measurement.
{"formula": "C9H10N2O4", "space_group": "P-1", "property": "effective masses", "method": {"name": "r²SCAN+rVV10 without spin–orbit coupling or phonons, as the bare bands' conductivity masses, averaged over each edge's carriers at 300 K", "program": "The DFT code and BoltzTraP2 26.3.1"}, "notes": ["A carrier's mass is the harmonic mean over directions.", "The distance to the next band is the least at one k-point, among the states within 0.1 eV of the edge.", "A density-of-states mass gives the effective density of states at 300 K, and can lie under the conductivity mass where a band isn't parabolic.", "Values are capped at 50 mₑ. A heavier mass is only rough, and the interpolation's noise can make it far too light.", "Coordinates of k are in the reciprocal axes of the conventional cell.", "The remaining notes are on the crystal's structure and ground state.", "In a crystal of molecules, the gap in r²SCAN+rVV10 was typically 35 to 45% narrower than by G₀W₀ in our tests."], "caution": "Some of these results are doubtful; see the notes after them.", "values": {"electron_mass_mₑ": 16, "electron_masses_by_direction_mₑ": {"at 5° from the normal to the bc plane": 8.5, "at 12° from the normal to the ac plane": 23, "at 12° from c": 47}, "electron_density_of_states_mass_mₑ": 8.4, "effective_density_of_conduction_states_at_300_K_per_cm3": 6.1e+20, "conduction_bottom_at": "zone-boundary point k = (0.5, 0.5, 0.5)", "distance_to_the_next_conduction_band_eV": 0.1, "hole_mass_mₑ": 8.1, "hole_masses_by_direction_mₑ": {"at 2° from [11−1]": 3.4, "at 14° from a": 17, "at 29° from the normal to the ac plane": "over 50"}, "hole_density_of_states_mass_mₑ": 9.8, "effective_density_of_valence_states_at_300_K_per_cm3": 7.6e+20, "valence_top_at": "near k = (0.46, 0.23, 0.27)", "distance_to_the_next_valence_band_eV": 0.0}, "structure": {"cell": {"a": 3.845, "b": 8.389, "c": 13.551, "alpha": 89.21, "beta": 86.44, "gamma": 81.41}, "sites": [["C", "2i", 0.0038, 0.4584, 0.1644], ["C", "2i", 0.0344, 0.3647, 0.6946], ["C", "2i", 0.0991, 0.5148, 0.7336], ["C", "2i", 0.1041, 0.7495, 0.2461], ["C", "2i", 0.1434, 0.5719, 0.1075], ["C", "2i", 0.1899, 0.7214, 0.1465], ["C", "2i", 0.2902, 0.7822, 0.72], ["C", "2i", 0.3271, 0.8416, 0.0822], ["C", "2i", 0.435, 0.8846, 0.6392], ["H", "2i", 0.034, 0.6538, 0.8688], ["H", "2i", 0.0392, 0.8437, 0.7528], ["H", "2i", 0.1401, 0.8614, 0.2797], ["H", "2i", 0.2203, 0.5479, 0.0303], ["H", "2i", 0.2505, 0.9124, 0.5813], ["H", "2i", 0.3167, 0.6017, 0.6087], ["H", "2i", 0.3176, 0.176, 0.3951], ["H", "2i", 0.4698, 0.7611, 0.7801], ["H", "2i", 0.4608, 0.0538, 0.0762], ["H", "2i", 0.4814, 0.9981, 0.6705], ["O", "2i", 0.0194, 0.789, 0.4411], ["O", "2i", 0.2889, 0.4064, 0.5403], ["O", "2i", 0.3682, 0.9761, 0.126], ["O", "2i", 0.3977, 0.8176, 0.9925], ["N", "2i", 0.1052, 0.3244, 0.5919], ["N", "2i", 0.239, 0.6273, 0.6803]], "relaxed_in": "r²SCAN+rVV10", "starting_structure": "a measured one from the Crystallography Open Database"}, "ground_state": {"method": "r²SCAN+rVV10", "program": "dft", "energy_above_hull_meV_per_atom": 300, "magnetic_order": "none"}, "notes_on_the_results": {"notes": ["The valence band comes within 0.02 eV of its top at the zone-boundary point k = (0.5, 0.5, 0.5) too.", "Holes, whose edge lies at a point near k = (0.46, 0.23, 0.27): 3.40 mₑ at 2° from [11−1], 16.7 at 14° from a and 58 at 29° from the normal to the ac plane, with a harmonic mean of 8.08. Their band comes within 0.02 eV of that edge at the zone-boundary point k = (0.5, 0.5, 0.5), where the gap counts as direct. Their density-of-states mass, with all bands and valleys, is 9.76 mₑ. At the edge's own wavevector, the next band lies 0.15 eV lower. Among the states within 0.1 eV of the edge, that vertical distance falls to zero.", "A check of the slopes at some points suggests that the interpolation makes the holes about 8% too heavy.", "The remaining notes are on the crystal's structure and ground state.", "Its volume ends 5% smaller than in the measured structure from which it began. The calculation leaves out thermal and zero-point expansion."], "on_the_method": {"known_error": "We have no test on crystals of molecules or on bands as narrow as its electrons' and holes', whose masses depend strongly on the functional, and whose real carriers often hop as small polarons."}}, "run_times": {"this_property": ["r²SCAN+rVV10 single point with band energies, 6 runs (50 atoms, 24 k-points): from 9 s (bands at 1 k-point) to 78 s (bands at 320 k-points) on 16 vCPUs (Intel Xeon), summing to 3.9 min.", "BoltzTraP2, band interpolation and Boltzmann transport (50 atoms, 4 bands, 380 irreducible k-points): 4 s on 4 vCPUs (AMD EPYC).", "Together these used 62 vCPU-minutes."]}}